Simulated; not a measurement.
{"formula": "ZnInPS", "space_group": "R3m", "property": "effective masses", "method": {"name": "r²SCAN without spin–orbit coupling or phonons, as the bare bands' conductivity masses, averaged over each edge's carriers at 300 K", "program": "The DFT code and BoltzTraP2 26.3.1", "known_error": "In our tests against HSE06 with spin–orbit coupling, r²SCAN's mean masses were 8% off for the electrons of 12 semiconductors and 13% off for the holes of nine, which were mostly too light."}, "notes": ["A carrier's mass is the harmonic mean over directions.", "The distance to the next band is the least at one k-point, among the states within 0.1 eV of the edge.", "Spin–orbit coupling on its heavy atoms can change the masses markedly.", "Spin–orbit coupling splits a degenerate valence top, and can make the holes' density-of-states mass lighter.", "The remaining notes are on the crystal's structure and ground state.", "The gap in r²SCAN is typically 20 to 30% too narrow, by our tests."], "structure": {"cell": {"a": 4.033, "c": 19.538}, "sites": [["Zn", "3a", 0, 0, 0], ["In", "3a", 0, 0, 0.4977], ["P", "3a", 0, 0, 0.1196], ["S", "3a", 0, 0, 0.6279]], "relaxed_in": "r²SCAN", "starting_structure": "a calculated one from the Alexandria database"}, "values": {"electron_mass_mₑ": 0.16, "electron_masses_by_direction_mₑ": {"in the ab plane": 0.17, "along c": 0.16}, "electron_density_of_states_mass_mₑ": 0.15, "effective_density_of_conduction_states_at_300_K_per_cm3": 1.5e+18, "conduction_bottom_at": "Γ", "distance_to_the_next_conduction_band_eV": 1.19, "hole_mass_mₑ": 0.48, "hole_masses_by_direction_mₑ": {"in the ab plane": 0.35, "along c": 2.4}, "hole_density_of_states_mass_mₑ": 1.2, "effective_density_of_valence_states_at_300_K_per_cm3": 3.2e+19, "valence_top_at": "Γ", "distance_to_the_next_valence_band_eV": 0.0}, "ground_state": {"method": "r²SCAN", "program": "dft", "energy_above_hull_meV_per_atom": 67, "magnetic_order": "none"}, "notes_on_the_results": {"notes": ["Two bands meet at the valence top."]}, "run_times": {"this_property": ["r²SCAN single point with band energies, 6 runs (4 atoms, 108 k-points): from 6 s (bands at 58 k-points) to 12 s (bands at 247 k-points) on 4 vCPUs (AMD EPYC), summing to 53 s.", "BoltzTraP2, band interpolation and Boltzmann transport (4 atoms, 4 bands, 551 irreducible k-points): 26 s on 4 vCPUs (AMD EPYC).", "Together these used 5.3 vCPU-minutes."]}}